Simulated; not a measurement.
{"formula": "AgBiVO5", "space_group": "C2/c", "property": "Bader charges", "method": {"name": "r²SCAN, with Bader's analysis of the density", "program": "our DFT code", "known_error": "In our tests on over 100 crystals, our DFT code's and VASP's mean charges of an element differed by 0.01 e in the median, and by about 0.3 e at most, in perchlorates, where our DFT code's match a calculation with all the electrons."}, "notes": ["A Bader charge is not an oxidation state: in a salt it's usually smaller, and in an alloy it also counts how the atoms share the space.", "Our own script averages the atoms' charges, and gives any maximum of the density on a bond between two like atoms of a non-metal or metalloid to those atoms.", "Electrons between the atoms, as in an electride, count as an atom's unless the density has a maximum there.", "The values leave out spin–orbit coupling.", "The remaining notes are on the crystal's structure and ground state.", "r²SCAN puts Cu's and Ag's filled d levels too high, so such a compound's gap is typically 0.8 to 1.5 eV too narrow, and can close."], "caution": "The crystal's structure or ground state is in some doubt; see the notes after the results.", "structure": {"cell": {"a": 7.368, "b": 9.109, "c": 7.863, "beta": 114.2}, "sites": [["Ag", "4e", 0, 0.3321, 0.25], ["Bi", "4a", 0, 0, 0], ["V", "4e", 0, 0.6707, 0.25], ["O", "4e", 0, 0.0872, 0.25], ["O", "8f", 0.1045, 0.2198, 0.6369], ["O", "8f", 0.1781, 0.4392, 0.9107]], "relaxed_in": "r²SCAN", "starting_structure": "a calculated one from the Alexandria database"}, "values": {"mean_charges_e": {"Ag": 0.74, "Bi": 2.35, "V": 2.25, "O": -1.07}, "mean_basin_volumes_Å3": {"Ag": 20.4, "Bi": 14.9, "V": 7.6, "O": 15.5}}, "ground_state": {"method": "r²SCAN", "program": "our DFT code", "energy_above_hull_meV_per_atom": 88, "magnetic_order": "none"}, "notes_on_the_results": {"notes": ["The remaining notes are on the crystal's structure and ground state.", "The crystal's relaxation moved far from the starting structure."]}, "run_times": {"this_property": ["Our DFT code, r²SCAN single point with Bader charges (16 atoms, 384 k-points): 17 s on 16 vCPUs (AMD EPYC)."]}}